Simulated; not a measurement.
{"formula": "CoNbTe2", "space_group": "P2_1/c", "property": "Bader charges", "method": {"name": "r²SCAN+rVV10, with Bader's analysis of the density", "program": "our DFT code", "known_error": "In our tests on over 100 crystals, our DFT code's and VASP's mean charges of an element differed by 0.01 e in the median, and by about 0.3 e at most, in perchlorates, where our DFT code's match a calculation with all the electrons."}, "notes": ["A Bader charge is not an oxidation state: in a salt it's usually smaller, and in an alloy it also counts how the atoms share the space.", "Our own script averages the atoms' charges, and gives any maximum of the density on a bond between two like atoms of a non-metal or metalloid to those atoms.", "Electrons between the atoms, as in an electride, count as an atom's unless the density has a maximum there.", "The values leave out spin–orbit coupling.", "The remaining notes are on the crystal's structure and ground state.", "A real form can lie above another if it is made at high pressure or temperature. DFT can also misrank two forms, as r²SCAN puts rutile above anatase, and hcp Co above bcc.", "r²SCAN+rVV10 can give a metal moments that are too large, or that the real one lacks, and can choose the wrong order."], "structure": {"cell": {"a": 8.267, "b": 6.293, "c": 7.872, "beta": 117.22}, "sites": [["Co", "4e", 0.1122, 0.1487, 0.0575], ["Nb", "4e", 0.0139, 0.5166, 0.8052], ["Te", "4e", 0.2239, 0.7438, 0.634], ["Te", "4e", 0.3167, 0.2489, 0.9085]], "relaxed_in": "r²SCAN+rVV10", "starting_structure": "a measured one from the Crystallography Open Database"}, "values": {"mean_charges_e": {"Co": -0.18, "Nb": 1.12, "Te": -0.47}, "mean_basin_volumes_Å3": {"Co": 12.5, "Nb": 14.7, "Te": 31.9}}, "ground_state": {"method": "r²SCAN+rVV10", "program": "our DFT code", "energy_above_hull_meV_per_atom": 76, "magnetic_order": "antiferromagnetic"}, "notes_on_the_results": {"notes": ["The remaining notes are on the crystal's structure and ground state.", "The crystal lies 76 meV per atom above another structure of this formula, one built by analogy with a form of CoTaTe₂, in space group P3m1."]}, "run_times": {"this_property": ["Our DFT code, r²SCAN+rVV10 single point with Bader charges (16 atoms, 240 k-points, spin-polarised): 2.8 min on 16 vCPUs (AMD EPYC)."]}}